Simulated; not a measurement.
{"formula": "Sc8RuGa2", "space_group": "C2/m", "property": "Mössbauer parameters", "of": {"nucleus": "99Ru"}, "method": {"name": "r²SCAN", "program": "dft", "known_error": "In our tests its isomer shifts missed 11 measured ones by 0.06 mm/s on average, of a range of 1.9."}, "notes": ["The parameters are for atoms at rest. Velocities are for the γ ray of 89.4 keV. The coupling is eQVzz, for the excited level's tabulated quadrupole moment Q of +231 mb (Stone, IAEA, INDC(NDS)-0833, 2021).", "The hyperfine field rests on the calculated magnetic order, leaves out its orbital and dipolar parts, which can be as large, and isn't given as a value. In our tests on two oxides, with parallel spins, it was 0.9 and 2.9 times the measured one.", "The isomer shift is against Ru metal, from the density at the nucleus by a straight line that is fitted to the measured shifts of 11 sites. Four of those are complex ions, which we calculated in salts of our own choice. We haven't compared this nucleus's calculated couplings with measured ones.", "The gradients are those of the magnetic state, whose order, uneven filling of the orbitals or slight distortion can give a site a gradient or an asymmetry that the structure's symmetry forbids."], "caution": "The crystal's structure or ground state is in some doubt; see the notes after the results.", "structure": {"cell": {"a": 16.017, "b": 4.866, "c": 6.464, "beta": 113.22}, "sites": [["Sc", "4i", 0.0975, 0, 0.4267], ["Sc", "4i", 0.1545, 0, 0.9426], ["Sc", "4i", 0.3054, 0, 0.7277], ["Sc", "4i", 0.4849, 0, 0.2206], ["Ru", "2a", 0, 0, 0], ["Ga", "4i", 0.3238, 0, 0.3138]], "relaxed_in": "r²SCAN", "starting_structure": "a calculated one from the Alexandria database"}, "values": {"sites": {"Ru": {"isomer_shift_mm_per_s": 0.21, "quadrupole_coupling_mm_per_s": -0.93, "Vzz_1e21_V_per_m2": -12.0, "asymmetry": 0.55, "Vzz_axis": "along b", "contact_hyperfine_field_T": null}}}, "ground_state": {"method": "r²SCAN", "program": "dft", "energy_above_hull_meV_per_atom": 36, "magnetic_order": "ferromagnetic", "kind_of_order_is_decided_in_this_method": false}, "notes_on_the_results": {"notes": ["At Ru the calculation gives a contact hyperfine field of −3.6 T, counted as positive along the crystal's net spin moment.", "By Löwdin's projections, Ru's d orbitals hold 7.57 electrons, and dxy + dx²−y² − (dxz + dyz)/2 − dz² is 0.00, with z along the axis of Vzz. These counts move charge from anions to cations, so they compare only between sites with like neighbours, and to about 0.03 electron. A positive imbalance makes Vzz more positive, but uneven p orbitals, which aren't counted, often outweigh it.", "The remaining notes are on the crystal's structure and ground state.", "The magnetic order is undecided, since the lowest states are too close to rank with confidence. DFT often gives a metal weak moments that the real one lacks, so this one's may not be real."]}, "run_times": {"this_property": ["r²SCAN single point with electric field gradients, 2 runs (11 atoms, spin-polarised): 44 s (384 k-points) and 82 s (960 k-points) on 16 vCPUs (AMD EPYC).", "r²SCAN single point (11 atoms, 384 k-points, spin-polarised): 63 s on 16 vCPUs (AMD EPYC).", "Together these used 50 vCPU-minutes."]}}